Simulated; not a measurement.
{"formula": "NiAlCrO4", "space_group": "P4_1", "property": "relaxed structure and formation energy", "method": {"name": "r²SCAN+U (U = 2.4 eV on Ni and 1 eV on Cr)", "program": "dft", "known_error": "On oxides and halides with a U in our tests, it missed measured formation enthalpies by 0.03 eV per atom and volumes by 1% on average. Its competing phases and elements may have used any of our builds. Put on one zero, their energies agreed within 0.13 meV per atom in nine of ten, but about one magnetic run in fifty ended in another state."}, "notes": ["A learned potential took the relaxation's first steps, and DFT finished it. No distortion of lower symmetry was looked for, except any that an order of spins or orbitals brings, so the crystal may be unstable against one.", "The hull is built from a list of measured and predicted phases of these elements, in the same method. Most of those were relaxed by a learned potential and then loosely by DFT, which in a few left the potential's cell as it was.", "The energies of the metals with a U, and of O₂, F₂ and Cl₂, each have a shift that is fitted to measured formation enthalpies.", "A label such as O1 counts that element's sites, in the structure's order.", "The formation energy is relative to Ni's fitted energy, fcc Al, Cr's fitted energy and O₂'s fitted energy.", "Our list of phases has no other structure of this formula, so none was compared.", "In our tests on oxides, the gap in r²SCAN with a U missed measured ones by 0.5 eV on average, and was about as often too wide as too narrow.", "r²SCAN+U can choose the wrong magnetic order, or give one to a crystal that really has none.", "With a U, an order of the d orbitals can distort a crystal far more than it really does."], "caution": "Some of these results are doubtful; see the notes after them.", "structure": {"cell": {"a": 5.771, "c": 8.297}, "sites": [["Ni", "4a", 0.2389, 0.2565, 0], ["Al", "4a", 0.2579, 0.5101, 0.3772], ["Cr", "4a", 0.0104, 0.7411, 0.1193], ["O", "4a", 0.0277, 0.2689, 0.3805], ["O", "4a", 0.035, 0.7528, 0.3581], ["O", "4a", 0.2487, 0.4871, 0.6084], ["O", "4a", 0.2729, 0.5197, 0.1481]], "relaxed_in": "r²SCAN+U (U = 2.4 eV on Ni and 1 eV on Cr)", "before_relaxation": {"source": "a calculated one from the Open Quantum Materials Database", "space_group": "P4_122", "cell": {"a": 5.807, "c": 8.267}, "sites": [["Ni", "4c", 0.2474, 0.2474, 0.375], ["Al", "4a", 0, 0.2457, 0], ["Cr", "4b", 0.5, 0.2451, 0], ["O", "8d", 0.0185, 0.2412, 0.7699], ["O", "8d", 0.24, 0.4723, 0.993]]}}, "values": {"formation_energy_eV_per_atom": -2.386, "energy_above_hull_meV_per_atom": 35, "band_gap_eV": 2.7, "gap_is_direct": false, "least_direct_gap_eV": 2.73, "density_g_per_cm3": 4.85, "volume_Å3_per_atom": 9.87, "magnetic_order": "ferrimagnetic", "kind_of_order_is_decided_in_this_method": true, "net_moment_μB_per_formula_unit": 1.0, "dimensions_of_bonding": 3, "is_polar": true, "nearest_neighbours_Å": {"Al–O": 1.88, "Ni–O": 1.96, "Cr–O": 1.97}, "neighbours": {"Ni": "4 O (1 at 1.96 and 3 at 1.97 Å) [NiO₄ tetrahedron, angles 104 to 118°]", "Al": "6 O at 1.88 to 1.93 Å [AlO₆ octahedron, angles 82 to 99°]", "Cr": "6 O (1 at 1.97, 3 at 1.99 and 2 at 2.00 Å) [CrO₆ octahedron, angles 81 to 101°]", "O1 and O2": "1 Al at 1.91 to 1.92 Å, 1 Ni at 1.97 Å and 2 Cr at 1.97 to 2.00 Å", "O3 and O4": "2 Al at 1.88 to 1.93 Å, 1 Ni at 1.96 to 1.97 Å and 1 Cr at 1.99 to 2.00 Å"}, "shortest_distances_of_other_pairs_Å": {"Al–Al": 2.87, "Al–Cr": 2.88, "Cr–Cr": 2.96, "Ni–Cr": 3.25, "Ni–Al": 3.33, "Ni–Ni": 3.53}, "lowest_mixture_of_other_formulas": [{"formula": "NiAl2O4", "space_group": "P4_122", "share_of_atoms": 0.5, "formation_energy_eV_per_atom": -2.794, "structure_is_from": "OQMD"}, {"formula": "Cr2O3", "space_group": "R-3c", "share_of_atoms": 0.357, "formation_energy_eV_per_atom": -2.375, "structure_is_from": "the Materials Project"}, {"formula": "NiO", "space_group": "Fm-3m", "share_of_atoms": 0.143, "formation_energy_eV_per_atom": -1.234, "structure_is_from": "the Materials Project"}], "energy_above_that_mixture_meV_per_atom": 35}, "notes_on_the_results": {"notes": ["The crystal's relaxation began in space group P4_122 with 28 atoms in the primitive cell, and didn't keep that symmetry.", "Through its 4 O, Ni shares corners with 6 Al and 6 Cr. Through its 6 O, Al shares edges with 2 Al and 4 Cr, and corners with 6 Ni. Through its 6 O, Cr shares edges with 4 Al and 2 Cr, and corners with 6 Ni.", "Occupations of the d shells' natural orbitals, out of 1 for each spin, with U = 1 eV on Cr and 2.4 eV on Ni: Ni, majority 1.00 × 2, 0.99 × 3 and minority 1.00 × 2, 0.99, 0.12 × 2; Cr, majority 0.99 × 2, 0.98, 0.32, 0.31 and minority 0.24 × 2, 0.09, 0.08 × 2.", "The electrons with a U may settle in several states, and this is the lowest that a search found in this cell. The orbitals with a U have less symmetry than the starting structure, and the atoms were free to follow.", "The band gap is indirect, from a point near k = (0.4, 0.13, 0) to M. Both edges of the gap belong to the majority spin. The least direct gap within one spin lies at M. Here k is in the reciprocal axes of the conventional cell."]}, "run_times": {"relaxation_and_ground_state": ["The learned potential PET-OMat, first guess at the structure, which DFT may not use (28 atoms): 9 s on 4 vCPUs (AMD EPYC).", "r²SCAN+U single point, 10 runs (28 atoms): from 18 s (36 k-points, light settings) to 45 s (36 k-points, spin-polarised) on 4 vCPUs (AMD EPYC), summing to 5.5 min.", "r²SCAN+U single point, 41 runs (spin-polarised, light settings): from 16 s to 31 s (both of those: 28 atoms, 36 k-points) on 16 vCPUs (AMD EPYC), summing to 15 min.", "r²SCAN+U search for the lowest filling of the orbitals, 3 runs (28 atoms, 8 k-points, spin-polarised, light settings): 35 s to 5.7 min each on 4 vCPUs (AMD EPYC), summing to 11 min.", "r²SCAN+U relaxation, 6 runs (28 atoms, spin-polarised): from 23 s (36 k-points, 3 steps) to 69 s (36 k-points, 14 steps) on 16 vCPUs (AMD EPYC), summing to 3.7 min.", "r²SCAN+U single point with band energies, 3 runs (28 atoms, 150 k-points, spin-polarised): from 24 s (bands at 6 k-points) to 40 s (bands at 53 k-points) on 16 vCPUs (AMD EPYC), summing to 97 s.", "Together these used 6.7 vCPU-hours."]}}